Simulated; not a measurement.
{"material": "amorphous SiO₂/largely crystalline HfO₂ with an oxide layer of 50% Eu and 50% Lu, at 10.9×10¹⁴ cations/cm²", "family": "thinner and thicker dipole layers between amorphous silica and largely crystalline hafnia", "design": {"dopant": "Eu", "codopant": "Lu", "share": 50, "cations": 12}, "added_cations_1e14_per_cm2": {"Eu": 5.44, "Lu": 5.44}, "method": "Learned potentials made this structure. NEP89 quenched the two films, and PET-MAD relaxed them, and then, with every mass set to 25 u, melted the middle of the stack at 5000 K, held it at 3200 K for 4.5 ps, cooled it to 1400 K in 9 ps and then to 100 K, and relaxed it. r²SCAN in VASP at 420 eV (PAW, Γ point, dipole correction) then relaxed it for up to 12 steps, towards 0.12 eV/Å. Atoms tagged 0 stayed where the potentials put them, and those tagged 2 moved as one body. A threshold shift is the vacuum step of a blank, which is the same stack with a layer of HfO₂, less this stack's. The learned potential is poor for open 4f shells, so it melted Y in place of Eu, and only the DFT relaxation tells the two apart. There Eu is trivalent, with its 4f electrons held in the core, so their levels are left out of the gap. Our DFT code has no PAW file of Eu, Gd or Yb with 4f in the core, so VASP calculated these cells. The undoped ones are our DFT code's. The blank's layer has as many cations as this one. What HSE06 adds to the blank is taken from a blank with eight. No cell was tested for whether bonds still join the silica to the hafnia.", "check_against_measurements": "At this dose the method failed its check. With La, Al and Y, mean shifts from the blank were 0.37 V off, where predicting no shift gives 0.29, though the three came out in the measured order. From the stack with no layer, which wasn't the check's zero, they were 0.20 V off. The measured values were interpolated or scaled from other doses, and the other elements and quantities are unchecked at this one. No measured shift was compared for Eu. No measured shift was compared for Lu.", "limits": "There is no silicon channel, gate metal or fixed charge, and the layer was put at the interface by hand. The potentials have no explicit long-range electrostatics. PET-MAD's energies favour large dipoles more than r²SCAN's do, so it probably exaggerates differences between layers. The slab's free faces can set its gap. The melt's height is fixed by an assumed volume for each oxide, which the added thickness mostly repeats.", "note": "This is one small glass. Its step scatters from glass to glass by 0.6 to 1.2 V, depending on the layer, so only the mean of many is a prediction. A state's shares are of its weight inside VASP's PAW spheres, and another division would give other shares.", "zero_of_the_shifts": "The blank only adds HfO₂ to HfO₂, which should shift nothing, yet its vacuum step lies 0.41 ± 0.05 V from that of the stack with no layer, for an unknown cause. So the zero of these shifts is unsure by about that much, and those from the blank were mostly more negative than the measured ones.", "threshold_shift_of_all_cells_V": {"mean": -0.545, "standard_error": 0.083, "cells": 128, "mean_from_the_stack_with_no_layer": -0.135}, "r2SCAN": {"vacuum_step_hafnia_less_silica_eV": -0.983, "slab_gap_eV": 3.808, "highest_filled_state_shares": {"O": 0.9, "Si": 0.0, "Hf": 0.09, "Eu": 0.0, "Lu": 0.0}, "lowest_empty_state_shares": {"O": 0.21, "Si": 0.0, "Hf": 0.78, "Eu": 0.0, "Lu": 0.01}, "threshold_shift_V": -0.856, "largest_force_left_eV_per_angstrom": 0.317, "dopants": {"Eu": {"effective_coordination_number": 5.38, "oxygen_bond_angstrom": 2.331, "share_of_its_oxygens_on_Si": 0.38, "share_of_its_oxygens_on_Hf": 0.46}, "Lu": {"effective_coordination_number": 5.22, "oxygen_bond_angstrom": 2.189, "share_of_its_oxygens_on_Si": 0.3, "share_of_its_oxygens_on_Hf": 0.56}}, "Si_O_Si_bridges": 42, "oxygens_on_one_Si": 12, "O_O_bonds": 0}, "structure_from_the_learned_potentials": {"cell_angstrom": [10.5, 10.5, 31.0], "elements": "O O O O O Si Si O O O O O O O Si O O Si O O O Si Si Si Si O O Si O O O Si O Si O O O O O O O Si O O O Si O Si O O Si Si O O Si O Si O O Si Si O O O Si O Si O O Si O Si O O O O Hf Hf O Hf Hf O O O O O O O O Hf O O Hf Hf O Hf O Hf Hf O O O Hf O Hf Hf O Hf O Hf O O O O Hf O Hf Hf O Hf O Hf O Hf O O O O O O O O O O O O O O O Hf Hf Hf O O O Eu Eu O O Eu O O O O Eu O Lu O O Lu Lu Lu O Eu Lu Lu O O O O O O Eu O", "tags": "000100001100000111100001011101001111100100100110101111101101001110011110211212212211111222212122211111211222112122121222111211122212112221212112111111111111111111111111111111", "positions_angstrom": [[8.595, 2.858, 5.447], [7.49, 2.323, 7.757], [4.572, 2.184, 8.041], [5.394, 8.588, 12.265], [8.938, 7.068, 8.698], [7.246, 3.088, 6.348], [4.482, 1.883, 6.452], [7.182, 4.684, 6.63], [7.338, 3.794, 12.125], [2.543, 9.548, 10.733], [0.291, 10.341, 8.111], [3.583, 8.041, 5.995], [9.866, 8.601, 6.405], [5.073, 6.066, 6.559], [10.054, 2.414, 6.049], [1.907, 3.152, 11.637], [7.981, 5.124, 14.454], [3.836, 2.638, 9.443], [2.874, 1.253, 9.441], [5.875, 2.416, 5.768], [7.478, 7.368, 6.597], [3.532, 6.531, 6.599], [8.811, 2.454, 8.679], [6.072, 9.39, 11.032], [6.568, 6.095, 7.134], [8.7, 3.696, 9.71], [4.538, 6.514, 13.718], [3.343, 2.49, 12.178], [2.935, 6.519, 8.12], [3.587, 4.29, 9.629], [10.207, 0.818, 5.711], [3.209, 9.513, 6.583], [4.764, 8.8, 14.936], [5.461, 3.059, 16.411], [1.535, 5.327, 13.065], [3.049, 0.931, 12.638], [9.009, 1.147, 9.598], [2.65, 5.409, 5.785], [6.499, 6.269, 8.755], [4.449, 2.425, 10.961], [4.184, 0.282, 6.207], [2.167, 3.931, 6.326], [1.339, 5.46, 10.286], [8.343, 9.506, 8.224], [10.048, 2.59, 7.659], [7.645, 6.917, 9.718], [8.671, 1.515, 13.485], [9.527, 10.202, 9.121], [8.05, 5.947, 10.932], [0.786, 3.398, 5.623], [4.436, 8.127, 13.499], [2.386, 9.974, 12.292], [9.89, 9.36, 10.441], [4.982, 10.001, 9.986], [1.127, 4.586, 11.695], [2.064, 4.099, 7.961], [3.405, 10.198, 9.537], [0.806, 10.02, 12.596], [1.741, 9.798, 5.987], [8.462, 4.368, 11.165], [8.673, 8.107, 7.429], [3.147, 9.31, 8.185], [9.968, 4.435, 11.918], [6.948, 0.128, 11.654], [10.159, 9.008, 12.003], [3.262, 2.797, 5.922], [2.335, 5.307, 9.031], [7.051, 8.296, 10.326], [8.914, 9.472, 12.964], [7.832, 0.222, 13.023], [5.145, 4.395, 15.549], [0.245, 10.005, 6.521], [3.858, 2.703, 25.486], [5.796, 2.896, 21.857], [6.26, 0.424, 19.134], [1.416, 2.702, 25.547], [6.13, 0.899, 21.038], [2.565, 4.452, 25.121], [9.065, 7.952, 23.533], [9.464, 0.605, 21.207], [10.477, 6.201, 24.023], [9.106, 9.707, 25.483], [0.096, 9.543, 21.989], [0.356, 5.189, 18.9], [0.943, 0.799, 20.407], [7.913, 7.756, 20.292], [7.683, 10.09, 21.463], [9.105, 2.706, 25.485], [6.664, 2.704, 25.54], [2.564, 0.952, 25.12], [6.345, 0.954, 23.722], [1.177, 2.732, 18.833], [7.811, 4.454, 25.114], [1.452, 4.239, 20.487], [1.416, 9.7, 25.546], [10.479, 2.704, 24.017], [9.068, 0.96, 23.529], [0.279, 3.828, 17.308], [2.525, 0.872, 21.585], [7.852, 2.058, 20.533], [10.031, 1.886, 16.934], [3.236, 4.096, 19.531], [2.564, 7.951, 25.123], [2.46, 5.906, 21.21], [9.423, 6.521, 19.955], [5.227, 6.204, 24.013], [6.341, 4.454, 23.723], [7.812, 7.953, 25.115], [2.968, 8.737, 13.148], [3.307, 2.579, 18.117], [3.817, 0.954, 23.535], [8.218, 4.93, 20.452], [6.665, 6.204, 25.538], [3.858, 9.706, 25.492], [6.393, 8.106, 21.484], [3.816, 7.958, 23.536], [1.488, 7.8, 21.428], [7.814, 0.954, 25.112], [1.093, 0.953, 23.731], [10.48, 9.702, 24.016], [5.518, 6.264, 21.895], [8.033, 3.636, 21.774], [2.375, 2.897, 21.692], [5.227, 2.704, 24.014], [2.751, 9.315, 20.944], [10.458, 6.263, 21.79], [2.335, 6.49, 16.059], [1.091, 4.454, 23.735], [1.418, 6.201, 25.553], [3.86, 6.204, 25.489], [5.373, 8.315, 19.81], [6.666, 9.705, 25.541], [6.884, 2.319, 16.021], [7.69, 10.192, 16.912], [9.062, 4.46, 23.53], [3.814, 4.458, 23.533], [9.106, 6.203, 25.494], [6.41, 7.046, 17.131], [1.093, 7.948, 23.734], [3.91, 9.623, 19.132], [5.226, 9.705, 24.017], [0.593, 0.677, 18.291], [5.065, 9.375, 17.456], [6.343, 7.955, 23.724], [3.92, 3.451, 13.342], [5.857, 4.744, 13.443], [0.887, 7.579, 17.479], [9.104, 7.169, 18.034], [0.187, 4.385, 15.282], [8.763, 3.106, 14.955], [9.93, 2.724, 21.85], [0.545, 7.833, 19.735], [10.37, 7.477, 12.305], [5.27, 9.761, 21.987], [7.808, 1.692, 18.164], [9.535, 7.43, 15.394], [2.639, 4.765, 14.884], [4.377, 1.829, 16.251], [2.331, 3.591, 16.702], [10.027, 6.071, 13.802], [4.293, 4.592, 21.345], [8.107, 6.064, 16.502], [4.052, 1.081, 20.353], [9.176, 9.581, 15.448], [7.057, 8.692, 18.392], [5.68, 0.075, 15.854], [7.056, 10.221, 14.331], [2.878, 8.193, 18.22], [8.731, 4.101, 17.187], [5.342, 3.259, 18.025], [0.338, 9.644, 16.96], [2.678, 0.612, 18.158], [4.307, 7.432, 16.643], [9.293, 0.357, 19.181]]}, "structure_after_r2SCAN": {"cell_angstrom": [10.5, 10.5, 31.0], "elements": "O O O O O Si Si O O O O O O O Si O O Si O O O Si Si Si Si O O Si O O O Si O Si O O O O O O O Si O O O Si O Si O O Si Si O O Si O Si O O Si Si O O O Si O Si O O Si O Si O O O O Hf Hf O Hf Hf O O O O O O O O Hf O O Hf Hf O Hf O Hf Hf O O O Hf O Hf Hf O Hf O Hf O O O O Hf O Hf Hf O Hf O Hf O Hf O O O O O O O O O O O O O O O Hf Hf Hf O O O Eu Eu O O Eu O O O O Eu O Lu O O Lu Lu Lu O Eu Lu Lu O O O O O O Eu O", "tags": "000100001100000111100001011101001111100100100110101111101101001110011110211212212211111222212122211111211222112122121222111211122212112221212112111111111111111111111111111111", "positions_angstrom": [[8.595, 2.858, 5.447], [7.49, 2.323, 7.757], [4.572, 2.184, 8.041], [5.309, 8.797, 12.118], [8.938, 7.068, 8.698], [7.246, 3.088, 6.348], [4.482, 1.883, 6.452], [7.182, 4.684, 6.63], [7.515, 3.641, 12.238], [2.522, 9.611, 10.715], [0.291, 10.341, 8.111], [3.583, 8.041, 5.995], [9.866, 8.601, 6.405], [5.073, 6.066, 6.559], [10.054, 2.414, 6.049], [1.878, 3.168, 11.583], [8.045, 5.328, 14.282], [3.808, 2.638, 9.422], [2.806, 1.288, 9.376], [5.875, 2.416, 5.768], [7.478, 7.368, 6.597], [3.532, 6.531, 6.599], [8.811, 2.454, 8.679], [6.08, 9.476, 10.883], [6.568, 6.095, 7.134], [8.694, 3.697, 9.709], [4.597, 6.613, 13.462], [3.295, 2.495, 12.148], [2.935, 6.519, 8.12], [3.586, 4.294, 9.633], [10.207, 0.818, 5.711], [3.209, 9.513, 6.583], [4.805, 8.853, 14.777], [5.463, 3.146, 16.204], [1.59, 5.397, 12.974], [2.93, 0.966, 12.634], [9.032, 1.153, 9.595], [2.65, 5.409, 5.785], [6.499, 6.269, 8.755], [4.41, 2.384, 10.938], [4.184, 0.282, 6.207], [2.167, 3.931, 6.326], [1.308, 5.473, 10.242], [8.343, 9.506, 8.224], [10.048, 2.59, 7.659], [7.641, 6.902, 9.724], [8.944, 1.311, 13.34], [9.527, 10.202, 9.121], [7.955, 5.878, 10.938], [0.786, 3.398, 5.623], [4.429, 8.221, 13.344], [2.304, 9.997, 12.274], [9.906, 9.325, 10.39], [4.98, 10.088, 9.851], [1.139, 4.622, 11.656], [2.064, 4.099, 7.961], [3.377, 10.242, 9.506], [0.717, 9.975, 12.59], [1.741, 9.798, 5.987], [8.495, 4.338, 11.181], [8.673, 8.107, 7.429], [3.147, 9.31, 8.185], [9.995, 4.445, 11.904], [7.044, 0.192, 11.397], [10.109, 8.949, 11.942], [3.262, 2.797, 5.922], [2.335, 5.307, 9.031], [7.025, 8.282, 10.287], [8.774, 9.324, 12.814], [7.857, 0.22, 12.812], [5.054, 4.543, 15.46], [0.245, 10.005, 6.521], [3.873, 2.719, 25.191], [5.765, 2.918, 21.588], [6.29, 0.446, 18.914], [1.431, 2.718, 25.252], [6.138, 0.928, 20.794], [2.581, 4.468, 24.826], [9.081, 7.967, 23.238], [9.462, 0.613, 20.948], [10.492, 6.217, 23.728], [9.122, 9.723, 25.188], [0.092, 9.564, 21.721], [0.37, 5.23, 18.65], [0.949, 0.817, 20.178], [7.92, 7.764, 20.076], [7.687, 10.113, 21.192], [9.121, 2.722, 25.19], [6.68, 2.72, 25.245], [2.58, 0.967, 24.825], [6.36, 0.97, 23.427], [1.151, 2.766, 18.635], [7.827, 4.469, 24.819], [1.45, 4.273, 20.215], [1.431, 9.716, 25.25], [10.494, 2.719, 23.722], [9.083, 0.976, 23.234], [0.26, 3.827, 17.093], [2.535, 0.923, 21.337], [7.851, 2.086, 20.314], [10.035, 1.906, 16.703], [3.25, 4.109, 19.273], [2.58, 7.966, 24.828], [2.487, 5.931, 20.929], [9.446, 6.578, 19.734], [5.242, 6.22, 23.718], [6.356, 4.47, 23.428], [7.827, 7.969, 24.82], [2.91, 8.766, 13.114], [3.34, 2.568, 17.922], [3.833, 0.97, 23.24], [8.293, 4.94, 20.199], [6.68, 6.22, 25.243], [3.873, 9.722, 25.197], [6.381, 8.116, 21.212], [3.832, 7.974, 23.241], [1.538, 7.814, 21.182], [7.83, 0.97, 24.817], [1.109, 0.969, 23.436], [10.496, 9.717, 23.721], [5.532, 6.266, 21.618], [8.048, 3.664, 21.516], [2.374, 2.936, 21.418], [5.243, 2.719, 23.719], [2.751, 9.362, 20.724], [10.5, 6.276, 21.542], [2.343, 6.488, 15.831], [1.107, 4.47, 23.44], [1.433, 6.217, 25.258], [3.876, 6.22, 25.194], [5.402, 8.345, 19.541], [6.681, 9.72, 25.246], [6.871, 2.502, 15.66], [7.66, 10.294, 16.648], [9.078, 4.475, 23.235], [3.829, 4.474, 23.238], [9.122, 6.219, 25.199], [6.507, 7.143, 16.934], [1.108, 7.964, 23.439], [3.923, 9.652, 18.908], [5.242, 9.72, 23.722], [0.601, 0.738, 18.101], [5.083, 9.435, 17.261], [6.358, 7.971, 23.429], [3.898, 3.475, 13.275], [5.866, 4.83, 13.341], [0.886, 7.612, 17.23], [9.101, 7.248, 17.853], [0.24, 4.41, 15.091], [8.786, 3.172, 14.564], [9.941, 2.748, 21.582], [0.556, 7.865, 19.526], [10.378, 7.421, 12.171], [5.276, 9.784, 21.708], [7.796, 1.835, 17.927], [9.655, 7.536, 15.283], [2.606, 4.733, 14.782], [4.39, 1.905, 16.049], [2.315, 3.57, 16.54], [10.111, 6.165, 13.768], [4.282, 4.611, 21.076], [8.161, 6.148, 16.335], [4.053, 1.128, 20.09], [9.275, 9.791, 15.245], [7.102, 8.789, 18.179], [5.664, 0.127, 15.657], [6.894, 10.448, 14.038], [2.905, 8.217, 18.044], [8.751, 4.172, 16.963], [5.44, 3.224, 17.839], [0.403, 9.742, 16.763], [2.681, 0.645, 17.942], [4.357, 7.417, 16.475], [9.289, 0.397, 18.93]]}, "run_times": ["melt and quench of 2 cells with the learned potential PET-MAD, 64 runs (174 atoms): 2,977 to 5,186 s each on 4 vCPUs (AMD EPYC, Intel Xeon).", "r²SCAN relaxation in VASP, 128 runs (174 atoms): 2,202 to 7,858 s each on 16 vCPUs (AMD EPYC, Intel Xeon).", "HSE06 single point in VASP, 4 runs (174 atoms): 1,638 to 2,605 s each on 16 vCPUs (AMD EPYC, Intel Xeon)."]}